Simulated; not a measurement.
{"formula": "Ag3SiF7", "space_group": "Cm", "property": "Raman spectrum", "method": {"name": "harmonic modes at Γ, from force constants, Born charges and Raman tensors by perturbation theory in r²SCAN, with Placzek's formula for a powder's areas at 532 nm and 300 K, off resonance", "program": "The DFT code, with our own scripts for the modes, their symmetries and their areas", "known_error": "In our tests on 40 insulators, half of 110 measured Raman lines were met within 1.4%, and nine in ten within 7%; the line of largest area was the one that is measured strongest in 8 of 10 crystals (whose spectra we took from memory), and no efficiency was set against a measured one."}, "notes": ["Strongest means of largest area. Widths aren't calculated, and a narrow line may stand taller.", "Only a few kinds of bond are examined in naming a mode's motion, so it may also stretch others.", "Stability away from Γ wasn't calculated.", "The remaining notes are on the crystal's structure and ground state.", "r²SCAN puts Cu's and Ag's filled d levels too high, so such a compound's gap is typically 1 to 2 eV too narrow, and can close."], "caution": "Some of these results are doubtful; see the notes after them.", "structure": {"cell": {"a": 7.152, "b": 7.198, "c": 5.945, "beta": 111.52}, "sites": [["Ag", "2a", 0, 0, 0], ["Ag", "4b", 0.0599, 0.2254, 0.4437], ["Si", "2a", 0.5027, 0, 0.9668], ["F", "2a", -0.0767, 0, 0.5881], ["F", "2a", 0.3993, 0, 0.1877], ["F", "2a", 0.6093, 0, 0.7573], ["F", "4b", 0.168, 0.3337, 0.1284], ["F", "4b", 0.3427, 0.1677, 0.8193]], "relaxed_in": "r²SCAN", "starting_structure": "a calculated one from the Alexandria database"}, "values": {"lines_allowed_by_symmetry": 30, "strongest_line_cm-1": 75, "strongest_line_percent_of_area": 26, "strongest_line_efficiency_1e-9_per_cm_per_sr": 64, "total_efficiency_1e-9_per_cm_per_sr": 240, "lines": [{"frequency_cm-1": 42, "symmetry": "A″", "area_percent_of_strongest": null, "kinetic_energy_and_motion": "Ag 85%"}, {"frequency_cm-1": 44, "symmetry": "A′", "area_percent_of_strongest": null, "kinetic_energy_and_motion": "Ag 81%, F 16%"}, {"frequency_cm-1": 49, "symmetry": "A″", "area_percent_of_strongest": null, "kinetic_energy_and_motion": "Ag 74%, F 25%"}, {"frequency_cm-1": 62, "symmetry": "A′", "area_percent_of_strongest": 14, "kinetic_energy_and_motion": "Ag 75%, F 22%"}, {"frequency_cm-1": 70, "symmetry": "A″", "area_percent_of_strongest": 28, "kinetic_energy_and_motion": "Ag 92%"}, {"frequency_cm-1": 75, "symmetry": "A′", "area_percent_of_strongest": 100, "kinetic_energy_and_motion": "Ag 86%"}, {"frequency_cm-1": 89, "symmetry": "A″", "area_percent_of_strongest": 14, "kinetic_energy_and_motion": "F 76%, Ag 22%; turns SiF₆ groups"}, {"frequency_cm-1": 101, "symmetry": "A′", "area_percent_of_strongest": 22, "kinetic_energy_and_motion": "F 57%, Ag 37%"}, {"frequency_cm-1": 120, "symmetry": "A′", "area_percent_of_strongest": 22, "kinetic_energy_and_motion": "F 80%; turns SiF₆ groups"}, {"frequency_cm-1": 122, "symmetry": "A″", "area_percent_of_strongest": 8, "kinetic_energy_and_motion": "F 78%, Ag 17%"}, {"frequency_cm-1": 137, "symmetry": "A′", "area_percent_of_strongest": 5, "kinetic_energy_and_motion": "F 61%, Ag 32%; stretches Ag–F"}, {"frequency_cm-1": 142, "symmetry": "A″", "area_percent_of_strongest": 4, "kinetic_energy_and_motion": "F 69%, Ag 28%; stretches Ag–F"}, {"frequency_cm-1": 201, "symmetry": "A′", "area_percent_of_strongest": 45, "kinetic_energy_and_motion": "F 68%, Ag 30%; stretches Ag–F"}, {"frequency_cm-1": 257, "symmetry": "A″", "area_percent_of_strongest": 2, "kinetic_energy_and_motion": "F 99%; bends SiF₆ groups"}, {"frequency_cm-1": 258, "symmetry": "A′", "area_percent_of_strongest": 3, "kinetic_energy_and_motion": "F 100%; bends SiF₆ groups"}, {"frequency_cm-1": 268, "symmetry": "A″", "area_percent_of_strongest": 12, "kinetic_energy_and_motion": "F 92%; stretches Ag–F"}, {"frequency_cm-1": 294, "symmetry": "A″", "area_percent_of_strongest": 3, "kinetic_energy_and_motion": "F 95%; bends SiF₆ groups"}, {"frequency_cm-1": 325, "symmetry": "A′", "area_percent_of_strongest": 49, "kinetic_energy_and_motion": "F 91%; stretches Ag–F"}, {"frequency_cm-1": 391, "symmetry": "A′", "area_percent_of_strongest": 4, "kinetic_energy_and_motion": "F 99%; bends SiF₆ groups"}, {"frequency_cm-1": 404, "symmetry": "A″", "area_percent_of_strongest": 2, "kinetic_energy_and_motion": "F 100%; bends SiF₆ groups"}, {"frequency_cm-1": 408, "symmetry": "A′", "area_percent_of_strongest": 3, "kinetic_energy_and_motion": "F 100%; bends SiF₆ groups"}, {"frequency_cm-1": 452, "symmetry": "A′", "area_percent_of_strongest": 5, "kinetic_energy_and_motion": "F 100%; stretches Si–F antisymmetrically"}, {"frequency_cm-1": 460, "symmetry": "A′", "area_percent_of_strongest": "<1", "kinetic_energy_and_motion": "F 77%, Si 23%; bends SiF₆ groups"}, {"frequency_cm-1": 465, "symmetry": "A′", "area_percent_of_strongest": "<1", "kinetic_energy_and_motion": "F 78%, Si 22%; bends SiF₆ groups"}, {"frequency_cm-1": 476, "symmetry": "A″", "area_percent_of_strongest": "<1", "kinetic_energy_and_motion": "F 81%, Si 19%; bends SiF₆ groups"}, {"frequency_cm-1": 480, "symmetry": "A″", "area_percent_of_strongest": "<1", "kinetic_energy_and_motion": "F 92%; stretches Si–F antisymmetrically"}, {"frequency_cm-1": 645, "symmetry": "A′", "area_percent_of_strongest": 15, "kinetic_energy_and_motion": "F 90%; stretches Si–F"}, {"frequency_cm-1": 687, "symmetry": "A′", "area_percent_of_strongest": 3, "kinetic_energy_and_motion": "Si 56%, F 44%; stretches Si–F antisymmetrically"}, {"frequency_cm-1": 718, "symmetry": "A″", "area_percent_of_strongest": 3, "kinetic_energy_and_motion": "Si 56%, F 44%; stretches Si–F antisymmetrically"}, {"frequency_cm-1": 726, "symmetry": "A′", "area_percent_of_strongest": 9, "kinetic_energy_and_motion": "Si 51%, F 49%; stretches Si–F antisymmetrically"}], "optical_modes_by_where_symmetry_allows_them": {"Raman and infrared": "17A′ + 13A″"}, "mean_electronic_permittivity": 2.83}, "ground_state": {"method": "r²SCAN", "program": "dft", "energy_above_hull_meV_per_atom": 26, "magnetic_order": "none"}, "notes_on_the_results": {"notes": ["Its lines under 50 cm⁻¹ aren't counted among the strongest, in the shares or in the efficiencies. They lie close to the laser's own line, and their areas go nearly as the inverse square of an unsure frequency. As calculated, and in percent of the strongest line above 50 cm⁻¹, those areas are 25 at 42, 54 at 44 and 47 at 49 cm⁻¹.", "In the vibration at 75 cm⁻¹, with the largest move of an atom taken as 0.1 Å, the first-order changes of length include −0.04 to +0.08 Å for Ag–F (2.22 to 2.66 Å long, and changing most at 2.65) and −0.14 to −0.12 Å for Ag–Ag (2.99 to 3.24 Å long, and changing most at 2.99).", "For the three strongest lines above 50 cm⁻¹, the sites with at least 15% of the kinetic energy are: Ag2 (52%) and Ag1 (34%) in the A′ line at 75 cm⁻¹; F1 (86%) in the A′ line at 325 cm⁻¹; F1 (59%) and Ag2 (17%) in the A′ line at 201 cm⁻¹. An element's sites are numbered in the structure's order.", "With a least direct gap of only 1.96 eV in r²SCAN, the Raman strengths are rough, and in our test a gap of 1.2 eV gave ZnO the wrong strongest line. They grow fast as a gap narrows, so any error in the gap shows in them, and a laser of 2.33 eV that is near the real gap, or above it, gives other strengths, by resonance.", "Polar modes are given at their transverse frequencies, with only the Raman area that is scattered within about 15 cm⁻¹ of those. Their longitudinal and oblique waves scatter at other frequencies, up to 787 cm⁻¹, and are left out of the lines, the total and the shares.", "The remaining notes are on the crystal's structure and ground state.", "The crystal's relaxation moved far from the starting structure."]}, "run_times": {"this_property": ["r²SCAN DFPT Γ-point phonons, permittivity and Born charges with their ground state (11 atoms, 96 k-points, further k-points of its own for the field's response): 48 s on 16 vCPUs (AMD EPYC).", "r²SCAN DFPT Raman tensors and χ⁽²⁾ with their ground state (11 atoms, 100 k-points, further k-points of its own for the field's response): 2.3 min on 16 vCPUs (AMD EPYC).", "Together these used 49 vCPU-minutes."]}}